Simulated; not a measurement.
{"formula": "ScNi2Cu3", "space_group": "P6/mmm", "property": "electric field gradients and quadrupole couplings", "method": {"name": "r²SCAN", "program": "our DFT code", "known_error": "In our tests on 74 crystals, 83 quadrupole couplings of various elements lay typically 10% from the measured ones, and within 25% four times in five, though small ones can be far off."}, "notes": ["The gradients are for atoms at rest. Vzz is the tensor's principal value of largest size. A coupling is the size of eQVzz/h, for the isotope's tabulated quadrupole moment Q (Stone, IAEA, INDC(NDS)-0833, 2021).", "The gradient at Ni is less sure than the known error says. In our repeats of gradients over 0.3 × 10²¹ V/m² that passed our other checks, our DFT code's and VASP's sizes differed by over a quarter at 17 of 48 sites of Ni and 12 of 44 of Ir, against 4% of all others."], "caution": "Some of these results are doubtful; see the notes after them.", "structure": {"cell": {"a": 4.756, "c": 4.012}, "sites": [["Sc", "1a", 0, 0, 0], ["Ni", "2c", "1/3", "2/3", 0], ["Cu", "3g", 0.5, 0, 0.5]], "relaxed_in": "r²SCAN", "starting_structure": "a calculated one from the Alexandria database"}, "values": {"sites": {"Sc": {"Vzz_1e21_V_per_m2": 4.93, "asymmetry": 0.0, "isotope": "45Sc", "quadrupole_coupling_size_MHz": 26.2, "highest_NQR_line_MHz": 5.62}, "Ni": {"Vzz_1e21_V_per_m2": -0.54, "asymmetry": 0.0, "isotope": "61Ni", "quadrupole_coupling_size_MHz": 2.11, "highest_NQR_line_MHz": 1.06}, "Cu": {"Vzz_1e21_V_per_m2": 4.41, "asymmetry": 0.87, "Vzz_axis": "at right angles to c", "isotope": "63Cu", "quadrupole_coupling_size_MHz": 23.4, "highest_NQR_line_MHz": 13.1}}}, "ground_state": {"method": "r²SCAN", "program": "our DFT code", "energy_above_hull_meV_per_atom": 49, "magnetic_order": "none"}, "notes_on_the_results": {"notes": ["By Löwdin's projections, Cu's d orbitals hold 9.74 electrons, and dxy + dx²−y² − (dxz + dyz)/2 − dz² is −0.04, with z along the axis of Vzz. These counts move charge from anions to cations, so they compare only between sites with like neighbours, and to about 0.03 electron. A positive imbalance makes Vzz more positive, but uneven p orbitals, which aren't counted, often outweigh it.", "At Sc and Ni, a coarser mesh of k-points may change the gradient by up to a quarter, or by 0.04 × 10²¹ V/m² where it is small.", "Where the asymmetry is near 1, Vzz's sign and axis say little."]}, "run_times": {"this_property": ["Our DFT code, r²SCAN single point with electric field gradients, 2 runs (6 atoms): 26 s (3,136 k-points) and 40 s (5,780 k-points) on 4 vCPUs (AMD EPYC).", "Our DFT code, r²SCAN single point (6 atoms, 1,452 k-points): 15 s on 4 vCPUs (AMD EPYC).", "Together these used 5.4 vCPU-minutes."]}}